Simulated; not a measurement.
{"formula": "Ag2HgGeSe2S2", "space_group": "Fmm2", "property": "shifts of the vibrations at Γ with pressure", "method": {"name": "harmonic modes at Γ, from force constants by displacements in r²SCAN+rVV10, in cells with 1% less and more volume, with the shape and atoms relaxed", "program": "The DFT code, with our own scripts for the modes and their slopes", "known_error": "In our tests on 14 insulators without moments, half of 62 measured slopes, all under 10 cm⁻¹ per GPa, were met within 0.4, and nine in ten within 1.1."}, "notes": ["A Grüneisen parameter is −d ln ν/d ln V, and a slope is that times the frequency over the bulk modulus, both at zero pressure and 0 K.", "A line whose frequency is imaginary or zero is given no shift.", "Under 50 cm⁻¹ neither a Grüneisen parameter nor a slope counts as a value, since a small error in the forces can change them much.", "In our tests, two codes' Grüneisen parameters differed by up to 0.15 for lines above 170 cm⁻¹, and mostly by up to 0.4 for those from 90 to 150, and none under 90 was compared. For a line near 90 cm⁻¹ that pressure softens fast, they were −5.9 and −4.4.", "Polar modes are taken at their transverse frequencies.", "A negative frequency is an imaginary one.", "The values leave out spin–orbit coupling.", "The remaining notes are on the crystal's structure and ground state.", "r²SCAN+rVV10 puts Cu's and Ag's filled d levels too high, so such a compound's gap is typically 0.6 to 1.1 eV too narrow, and can close."], "caution": "Some of these results are doubtful; see the notes after them.", "values": {"highest_mode_slope_cm-1_per_GPa": 7.6, "highest_mode_gruneisen_parameter": 1.27, "least_gruneisen_parameter_of_modes_from_50_cm-1": 0.0, "modes": [{"frequency_cm-1": -8, "symmetry": "B1", "allowed_in": "Raman and infrared", "gruneisen_parameter": null, "slope_cm-1_per_GPa": null, "kinetic_energy_and_motion": "Hg 49%, Ag 34%"}, {"frequency_cm-1": 17, "symmetry": "B2", "allowed_in": "Raman and infrared", "gruneisen_parameter": null, "slope_cm-1_per_GPa": null, "kinetic_energy_and_motion": "Ag 48%, Hg 35%"}, {"frequency_cm-1": 34, "symmetry": "A2", "allowed_in": "Raman", "gruneisen_parameter": null, "slope_cm-1_per_GPa": null, "kinetic_energy_and_motion": "Ag 82%"}, {"frequency_cm-1": 40, "symmetry": "A1", "allowed_in": "Raman and infrared", "gruneisen_parameter": null, "slope_cm-1_per_GPa": null, "kinetic_energy_and_motion": "Hg 62%, Ge 17%"}, {"frequency_cm-1": 59, "symmetry": "B2", "allowed_in": "Raman and infrared", "gruneisen_parameter": 0.0, "slope_cm-1_per_GPa": 0.0, "kinetic_energy_and_motion": "Ag 78%"}, {"frequency_cm-1": 62, "symmetry": "B1", "allowed_in": "Raman and infrared", "gruneisen_parameter": 0.6, "slope_cm-1_per_GPa": 0.6, "kinetic_energy_and_motion": "Ag 71%, Ge 16%"}, {"frequency_cm-1": 110, "symmetry": "B1", "allowed_in": "Raman and infrared", "gruneisen_parameter": 2.7, "slope_cm-1_per_GPa": 5.1, "kinetic_energy_and_motion": "Ag 41%, Se 17%"}, {"frequency_cm-1": 113, "symmetry": "B2", "allowed_in": "Raman and infrared", "gruneisen_parameter": 1.4, "slope_cm-1_per_GPa": 2.7, "kinetic_energy_and_motion": "Se 32%, Hg 26%, Ag 23%"}, {"frequency_cm-1": 125, "symmetry": "A1", "allowed_in": "Raman and infrared", "gruneisen_parameter": 2.4, "slope_cm-1_per_GPa": 5.1, "kinetic_energy_and_motion": "Ag 62%, Se 18%"}, {"frequency_cm-1": 153, "symmetry": "B1", "allowed_in": "Raman and infrared", "gruneisen_parameter": 1.4, "slope_cm-1_per_GPa": 3.6, "kinetic_energy_and_motion": "Se 50%, Ge 20%, Ag 17%"}, {"frequency_cm-1": 161, "symmetry": "A2", "allowed_in": "Raman", "gruneisen_parameter": 1.9, "slope_cm-1_per_GPa": 5.0, "kinetic_energy_and_motion": "Se 84%"}, {"frequency_cm-1": 166, "symmetry": "B2", "allowed_in": "Raman and infrared", "gruneisen_parameter": 1.7, "slope_cm-1_per_GPa": 4.7, "kinetic_energy_and_motion": "Se 81%"}, {"frequency_cm-1": 173, "symmetry": "A1", "allowed_in": "Raman and infrared", "gruneisen_parameter": 1.12, "slope_cm-1_per_GPa": 3.3, "kinetic_energy_and_motion": "Se 89%"}, {"frequency_cm-1": 224, "symmetry": "B1", "allowed_in": "Raman and infrared", "gruneisen_parameter": 1.85, "slope_cm-1_per_GPa": 7.0, "kinetic_energy_and_motion": "S 83%"}, {"frequency_cm-1": 235, "symmetry": "A1", "allowed_in": "Raman and infrared", "gruneisen_parameter": 1.52, "slope_cm-1_per_GPa": 6.1, "kinetic_energy_and_motion": "S 52%, Se 41%"}, {"frequency_cm-1": 237, "symmetry": "B2", "allowed_in": "Raman and infrared", "gruneisen_parameter": 1.89, "slope_cm-1_per_GPa": 7.6, "kinetic_energy_and_motion": "S 78%"}, {"frequency_cm-1": 250, "symmetry": "A1", "allowed_in": "Raman and infrared", "gruneisen_parameter": 1.2, "slope_cm-1_per_GPa": 5.1, "kinetic_energy_and_motion": "S 55%, Ge 24%, Se 20%"}, {"frequency_cm-1": 255, "symmetry": "B2", "allowed_in": "Raman and infrared", "gruneisen_parameter": 1.47, "slope_cm-1_per_GPa": 6.3, "kinetic_energy_and_motion": "Ge 53%, Se 42%; stretches Ge–Se"}, {"frequency_cm-1": 271, "symmetry": "A2", "allowed_in": "Raman", "gruneisen_parameter": 1.79, "slope_cm-1_per_GPa": 8.2, "kinetic_energy_and_motion": "S 92%"}, {"frequency_cm-1": 349, "symmetry": "B1", "allowed_in": "Raman and infrared", "gruneisen_parameter": 1.22, "slope_cm-1_per_GPa": 7.2, "kinetic_energy_and_motion": "S 70%, Ge 30%; stretches Ge–S"}, {"frequency_cm-1": 354, "symmetry": "A1", "allowed_in": "Raman and infrared", "gruneisen_parameter": 1.27, "slope_cm-1_per_GPa": 7.6, "kinetic_energy_and_motion": "S 75%, Ge 24%; stretches Ge–S"}], "bulk_modulus_GPa": 59, "percent_change_of_axes_for_1_percent_of_volume": {"a": 0.44, "b": 0.27, "c": 0.29}}, "structure": {"cell": {"a": 8.003, "b": 8.258, "c": 11.81}, "sites": [["Ag", "8b", 0.25, 0.25, 0], ["Hg", "4a", 0, 0, 0.2383], ["Ge", "4a", 0, 0, 0.7311], ["Se", "8c", 0, 0.2259, 0.855], ["S", "8d", 0.2241, 0, 0.6176]], "relaxed_in": "r²SCAN+rVV10", "starting_structure": "a calculated one from the Open Quantum Materials Database"}, "ground_state": {"method": "r²SCAN+rVV10", "program": "dft", "energy_above_hull_meV_per_atom": 28, "magnetic_order": "none"}, "notes_on_the_results": {"notes": ["The lowest frequency is too near zero to tell whether the crystal would distort, since for such a vibration a real one under 30 cm⁻¹ can't be told from an imaginary one.", "Its harmonic spectrum, by frozen waves, has a mode of 7i cm⁻¹ at Γ, so the crystal may distort at 0 K, and all of this is for the undistorted structure."]}, "run_times": {"this_property": ["r²SCAN+rVV10 relaxation in a fixed cell, 6 runs (8 atoms, 200 k-points): from 8 s (1 step) to 22 s (5 steps) on 16 vCPUs, summing to 98 s.", "r²SCAN+rVV10 finite-difference Γ-point phonons with their ground state, 4 runs (8 atoms): from 2.5 min (200 k-points) to 13 min (768 k-points) on 16 vCPUs, summing to 31 min.", "Together these used 8.6 vCPU-hours."]}}